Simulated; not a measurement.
{"material": "amorphous Si₆₄Ca₃₆ oxynitride with 44% N", "family": "silicate glasses and oxynitrides", "design": {"base": "Si", "second": "Ca", "second_percent": 36, "third": null, "third_percent": 0, "fourth": null, "fourth_percent": 0, "nitrogen": 44}, "nominal_atomic_percent": {"Ca": 15.36, "N": 25.23, "O": 32.11, "Si": 27.3}, "method": "One cell of this glass, which learned potentials quenched from the melt and DFT then relaxed. One cell's values scatter about the glass's. Springs kept the hot anions from pairing. So fast a quench leaves more disorder than a real glass has, and the composition may really crystallise or unmix. VASP then calculated the cells in r²SCAN+rVV10 at one k-point, without spin. A cell counts as relaxed if no force is over 0.15 eV/Å. A learned potential proposes how the ions follow a strain or a field, and directions in which it slides are pinned. That can leave one cell's modulus a fifth too high. The moduli are Voigt's averages, an upper bound. Neighbours are counted within 1.32 times the cation's usual distance to its three nearest anions, and their means are over the cations. The mean bond length averages each kind of bond's median. The formation energy is from the elements' crystals and molecules, whose runs had their own cutoff and k-meshes, with no correction. The electrons' responses are plain r²SCAN's. The spectrum is of independent electrons on a finer mesh, with the empty bands raised by HSE06's shift. Tauc's line is fitted where α is 30,000 to 200,000 per cm, and no gap is given where it ends well below the cells' lowest transitions. The index is at 633 nm, from ε∞ in a finite field, with that spectrum's dispersion.", "check_against_measurements": {"summary": "Against measurements on dense films and bulk glasses of oxides and oxynitrides, this method's mean error, and its root-mean-square error in a change, were: density 1% low and 5% (45 cases); Young's modulus 18% low and 21% (29 cases); index 1% high and 3% (34 cases); dielectric constant κ 3% low and 37% (76 cases); Tauc gap 13% low and 23% (31 cases, and 1 with no value). Over amorphous materials of all sorts, they were 1% high and 2% for 50 bond lengths, and 1% high and 13% for 53 coordination numbers. No formation energy or thermal conductivity was compared.", "properties": {"density": {"bar": "met", "least_change_taken_as_resolved": "12%"}, "Young's modulus": {"bar": "missed, with an error in a change of 21% (23% among films), against a bar of 11% and 64% for predicting no change", "least_change_taken_as_resolved": "26%"}, "refractive index": {"bar": "missed, with an error in a change of 4.1% among films, against a bar of 3.5% and 19% for predicting no change", "least_change_taken_as_resolved": "7%"}, "dielectric constant κ": {"bar": "missed, with an error in a change of 37% (45% among films), against a bar of 15% and 90% for predicting no change", "least_change_taken_as_resolved": "45%"}, "Tauc gap": {"bar": "missed, with an error in a change of 23%, against a bar of 9% and 39% for predicting no change", "least_change_taken_as_resolved": "26%"}, "mean bond length": {"bar": "missed, with an error in a change of 2.7% among films, against a bar of 2% and 22% for predicting no change", "least_change_taken_as_resolved": "4%"}, "mean coordination number": {"bar": "missed, with an error in a change of 13% (15% among films), against a bar of 10% and 69% for predicting no change", "least_change_taken_as_resolved": "17%"}}}, "atoms_in_the_cell": {"Ca": 15, "N": 24, "O": 31, "Si": 26}, "density_g_per_cm3": 2.752, "youngs_modulus_gpa": 100.998, "mean_coordination": 4.707, "mean_bond_length_angstrom": 2.028, "formation_energy_ev_per_atom": -2.293, "bulk_modulus_gpa": 81.005, "shear_modulus_gpa": 39.08, "failures": [], "structure_from_the_learned_potential": {"cubic_cell_side_angstrom": 10.929, "positions_angstrom": {"Ca": [[7.685, 7.24, 7.696], [9.603, 0.27, 2.692], [0.326, 6.14, 2.168], [1.151, 9.907, 0.653], [9.492, 1.904, 6.776], [0.543, 7.137, 9.636], [6.313, 2.573, 4.713], [4.296, 2.467, 10.102], [1.467, 9.637, 6.652], [3.896, 9.819, 4.574], [5.731, 6.345, 10.924], [7.551, 7.323, 4.549], [4.08, 4.618, 3.085], [6.555, 10.383, 8.33], [8.671, 8.677, 0.282]], "N": [[1.346, 7.377, 3.814], [1.331, 10.244, 4.296], [2.252, 3.182, 6.996], [3.91, 5.509, 7.38], [2.992, 6.772, 9.649], [8.868, 3.946, 10.428], [3.444, 7.739, 5.721], [7.763, 9.247, 6.178], [10.319, 8.578, 5.213], [4.314, 3.074, 5.578], [2.749, 9.657, 8.697], [2.518, 5.058, 4.974], [10.861, 2.791, 8.669], [4.073, 8.537, 10.917], [6.146, 10.753, 4.336], [10.637, 9.273, 10.072], [3.151, 0.425, 6.548], [0.73, 1.253, 2.208], [9.175, 6.097, 5.949], [6.514, 9.933, 10.816], [1.422, 4.089, 2.674], [10.163, 10.468, 7.332], [4.749, 0.533, 0.845], [1.821, 2.143, 4.639]], "O": [[1.031, 6.779, 6.466], [2.367, 1.489, 9.05], [2.914, 2.422, 1.137], [6.832, 1.996, 10.844], [4.933, 7.969, 8.181], [5.038, 2.581, 2.654], [7.787, 8.883, 2.833], [1.576, 7.575, 0.825], [7.689, 6.45, 9.809], [10.626, 9.157, 2.41], [3.238, 0.537, 3.028], [2.362, 4.131, 9.365], [6.049, 6.792, 6.143], [9.947, 6.386, 0.233], [4.832, 4.679, 9.829], [3.909, 6.17, 1.378], [7.614, 5.6, 1.224], [10.857, 4.095, 5.032], [4.779, 0.686, 8.82], [10.096, 7.783, 7.82], [0.535, 3.307, 0.326], [8.014, 3.158, 2.021], [9.429, 1.681, 0.146], [6.415, 4.909, 3.462], [9.053, 5.205, 3.411], [7.298, 0.38, 1.989], [7.166, 1.012, 6.614], [8.969, 0.16, 4.923], [8.386, 3.445, 5.376], [8.256, 9.149, 8.959], [5.263, 9.311, 2.288]], "Si": [[8.198, 2.721, 0.459], [3.541, 5.247, 9.029], [3.066, 7.166, 0.466], [7.715, 4.686, 2.6], [4.025, 1.546, 2.025], [3.658, 8.374, 9.192], [1.382, 3.823, 4.33], [10.393, 7.192, 6.272], [2.137, 6.768, 5.164], [1.321, 2.762, 1.647], [4.584, 7.014, 6.742], [1.639, 0.799, 3.583], [3.38, 4.301, 6.294], [10.297, 2.913, 10.209], [9.339, 4.688, 5.045], [3.316, 0.291, 8.251], [6.457, 0.546, 0.57], [9.831, 9.394, 8.633], [7.306, 10.755, 5.527], [0.489, 8.836, 3.824], [8.619, 5.588, 10.783], [6.654, 10.004, 2.928], [1.61, 2.886, 8.502], [5.017, 9.713, 0.694], [9.395, 9.795, 5.971], [2.989, 1.995, 5.939]]}}, "structure_relaxed_by_dft": {"cubic_cell_side_angstrom": 10.929, "positions_angstrom": {"Ca": [[7.665, 7.269, 7.713], [9.602, 0.279, 2.675], [0.344, 6.152, 2.15], [1.154, 9.933, 0.668], [9.5, 1.903, 6.745], [0.551, 7.193, 9.639], [6.31, 2.566, 4.72], [4.283, 2.451, 10.074], [1.455, 9.611, 6.638], [3.88, 9.795, 4.543], [5.743, 6.329, 0.016], [7.545, 7.306, 4.548], [4.087, 4.629, 3.085], [6.6, 10.45, 8.353], [8.683, 8.678, 0.285]], "N": [[1.353, 7.379, 3.812], [1.346, 10.232, 4.282], [2.26, 3.163, 7.007], [3.912, 5.497, 7.388], [3.0, 6.761, 9.659], [8.877, 3.951, 10.425], [3.449, 7.727, 5.723], [7.758, 9.249, 6.18], [10.322, 8.574, 5.218], [4.31, 3.058, 5.58], [2.732, 9.62, 8.663], [2.525, 5.05, 4.977], [10.855, 2.744, 8.659], [4.067, 8.553, 10.906], [6.125, 10.752, 4.348], [10.651, 9.304, 10.07], [3.131, 0.405, 6.535], [0.742, 1.244, 2.19], [9.173, 6.087, 5.986], [6.523, 9.952, 10.834], [1.408, 4.089, 2.672], [10.158, 10.483, 7.319], [4.743, 0.55, 0.836], [1.8, 2.134, 4.644]], "O": [[1.036, 6.79, 6.464], [2.361, 1.454, 9.05], [2.915, 2.433, 1.137], [6.834, 2.01, 10.846], [4.939, 7.942, 8.183], [5.049, 2.592, 2.65], [7.758, 8.866, 2.837], [1.578, 7.598, 0.818], [7.691, 6.465, 9.818], [10.618, 9.16, 2.407], [3.249, 0.551, 3.039], [2.377, 4.097, 9.371], [6.054, 6.788, 6.141], [9.964, 6.403, 0.226], [4.835, 4.67, 9.851], [3.91, 6.184, 1.389], [7.633, 5.6, 1.225], [10.867, 4.109, 5.052], [4.764, 0.646, 8.812], [10.098, 7.815, 7.819], [0.536, 3.31, 0.312], [8.018, 3.171, 2.034], [9.42, 1.675, 0.152], [6.416, 4.937, 3.471], [9.056, 5.226, 3.427], [7.291, 0.391, 2.019], [7.174, 1.022, 6.608], [8.964, 0.149, 4.909], [8.395, 3.435, 5.35], [8.265, 9.168, 8.965], [5.231, 9.327, 2.292]], "Si": [[8.199, 2.738, 0.466], [3.543, 5.233, 9.04], [3.071, 7.178, 0.466], [7.721, 4.701, 2.61], [4.03, 1.555, 2.021], [3.66, 8.361, 9.184], [1.381, 3.817, 4.329], [10.392, 7.19, 6.284], [2.142, 6.758, 5.16], [1.32, 2.765, 1.637], [4.587, 7.0, 6.746], [1.637, 0.796, 3.576], [3.38, 4.285, 6.302], [10.296, 2.9, 10.202], [9.346, 4.694, 5.055], [3.299, 0.257, 8.237], [6.458, 0.563, 0.59], [9.84, 9.423, 8.632], [7.297, 10.751, 5.525], [0.485, 8.833, 3.821], [8.636, 5.594, 10.78], [6.636, 10.002, 2.94], [1.606, 2.86, 8.507], [5.017, 9.726, 0.685], [9.389, 9.788, 5.97], [2.984, 1.981, 5.935]]}}, "run_times": ["melt and quench on the learned potential PET-MAD-S 1.6 (with VASP's single points, to correct its pressure), 6 runs (96 to 103 atoms): 6,271 to 9,327 s each on 4 vCPUs (AMD EPYC).", "r²SCAN+rVV10 relaxation in VASP, 6 runs (96 to 103 atoms): 266 to 814 s each on 16 vCPUs (AMD EPYC, Intel Xeon).", "r²SCAN response to a field in VASP, 4 runs (101 to 103 atoms): 828 to 2,192 s each on 16 vCPUs (AMD EPYC, Intel Xeon).", "r²SCAN+rVV10 force constants in VASP, 4 runs (101 to 103 atoms): 607 to 811 s each on 16 vCPUs (AMD EPYC).", "r²SCAN+rVV10 elastic constants in VASP, 6 runs (96 to 103 atoms): 601 to 1,449 s each on 16 vCPUs (AMD EPYC, Intel Xeon).", "HSE06 levels in VASP, 4 runs (101 to 103 atoms): 180 to 328 s each on 16 vCPUs (AMD EPYC, Intel Xeon).", "r²SCAN optical spectrum in VASP, 4 runs (101 to 103 atoms): 601 to 1,071 s each on 16 vCPUs (AMD EPYC, Intel Xeon)."]}